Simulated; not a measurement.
{"formula": "Pd2PtSe6", "space_group": "C2/m", "property": "optical response and colour of a metal", "method": {"name": "r²SCAN+rVV10", "program": "dft", "known_error": "In our tests on 21 metals, its reflectance near 633 nm missed the measured one by 4 percentage points in the median, but by 19 to 28 in copper, TiN and AuAl₂, and in an earlier test by 38 in VN."}, "notes": ["The spectrum is that of independent particles, without local fields or spin–orbit coupling. The free electrons' damping isn't calculated, but taken as 0.1 eV. The transitions between bands are smeared by 0.1 eV, and their lifetimes, which would smooth peaks and dips, are left out.", "A reflectance is a flat surface's at normal incidence, and the colour is that of its mirror reflection in daylight. They and ε are means over polarisations. The film is free-standing and has that mean ε, and the sunlight is AM1.5G. The sphere is far smaller than the wavelength, and a value for a range is a mean over photon energy. The dip is the lowest clear local minimum from 390 to 750 nm, and its place is only rough.", "Local fields would change ε most for light polarised perpendicular to its layers."], "caution": "Some of these results are doubtful; see the notes after them.", "structure": {"cell": {"a": 11.607, "b": 3.682, "c": 10.236, "beta": 113.29}, "sites": [["Pd", "4i", 0.333, 0, 0.6666], ["Pt", "2a", 0, 0, 0], ["Se", "4i", 0.0076, 0, 0.2479], ["Se", "4i", 0.3258, 0, 0.4188], ["Se", "4i", 0.3411, 0, 0.9155]], "relaxed_in": "r²SCAN+rVV10", "starting_structure": "a calculated one from the Alexandria database"}, "values": {"unscreened_plasma_energy_of_free_electrons_eV": null, "polarisation_of_plasmon_and_onset": "none, as they are those of the mean ε", "lowest_plasmon_eV": null, "interband_onset_eV": 0.42, "reflectance_percent": {"450 nm": 52, "550 nm": 49, "633 nm": 51, "650 nm": 51}, "permittivity_at_633_nm": {"ε1": 6.8, "ε2": 24}, "dip_in_reflectance": {"wavelength_nm": 530, "reflectance_percent": 49}, "interband_ε2": {"0.5 eV": 2.4, "0.75 eV": 7.5, "1 eV": 9.9, "1.25 eV": 25, "1.5 eV": 23, "2 eV": 23, "3 eV": 14, "5 eV": 5.1}, "colour_CIELAB": {"L*": 76, "a*": 2, "b*": -2, "C*": 3}, "sunlight_absorbed_by_an_opaque_piece_percent": 50, "daylight_through_a_10_nm_film_percent": 22, "width_of_hyperbolic_range_eV": 0.0, "absorption_of_a_small_sphere_in_water_um2_per_um3": {"400 to 700 nm": 13, "700 to 1350 nm": 3.3}, "mean_interband_ε2_from_800_to_2500_nm": 14}, "ground_state": {"method": "r²SCAN+rVV10", "program": "dft", "energy_above_hull_meV_per_atom": 30, "magnetic_order": "none"}, "notes_on_the_results": {"notes": ["In this method it is a semimetal, whose few free carriers depend on how the Fermi level is smeared. Their plasma energy comes out about 0.7 eV (0.8 at 16° from a, 0.7 at 39° from c and 0.7 along b), which is too rough to count as a value, and the plasmon gets none either.", "Up to 8 eV, the mean ε₂ of the transitions between bands has local peaks of 25 at 1.8 eV, 5.3 at 5.1 eV and 5.9 at 6.7 eV. It first reaches 1 at 0.42 eV.", "At 633 nm, by axis, ε is 5.8 + 25i along c, 7.1 + 28i along b and 7.5 + 19i perpendicular to the bc plane. Depending on the polarisation, the reflectance runs from 40 to 58%, a contrast of 18 points.", "Between 0.5 and 5 eV, a small sphere of it in water absorbs with its most prominent peak at 4.22 eV, where its cross-section for each volume is 77 μm² per μm³ and ε is −2.6 + 4.5i for the polarisation that absorbs most. The sphere's plasmon needs ε₁ near −3.5 and a small ε₂.", "From 3.64 eV to 5.36 eV, ε₁ is negative for one polarisation and positive for another, and that is the widest of several such stretches. But to count as hyperbolic it has to be larger in size than ε₂ in both, and no such range is 0.05 eV wide. Within that stretch it comes nearest at 4.26 eV, where ε is −2.8 + 4.7i along b and 1.5 + 2.6i at 4° from a.", "The remaining notes are on the crystal's structure and ground state.", "The ground state's bands, in r²SCAN+rVV10, touch or overlap only slightly, and that functional can close a real gap.", "Spin–orbit coupling takes the ground state's density of states at the Fermi level from 0.11 to 0.15 per eV per atom."]}, "run_times": {"this_property": ["r²SCAN+rVV10 single point with independent-particle optics (9 atoms, 288 k-points, 144-point k-mesh for the optics, 148 bands, k·p interpolation between the k-points): 38 s on 16 vCPUs (AMD EPYC)."]}}